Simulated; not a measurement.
{"formula": "Sc5Co4Pt", "space_group": "P4/mmm", "property": "optical response and colour of a metal", "method": {"name": "r²SCAN", "program": "dft", "known_error": "In our tests on 21 metals, its reflectance near 633 nm missed the measured one by 4 percentage points in the median, but by 19 to 28 in copper, TiN and AuAl₂, and in an earlier test by 38 in VN."}, "notes": ["The spectrum is that of independent particles, without local fields or spin–orbit coupling. The free electrons' damping isn't calculated, but taken as 0.1 eV. The transitions between bands are smeared by 0.1 eV, and their lifetimes, which would smooth peaks and dips, are left out.", "A reflectance is a flat surface's at normal incidence, and the colour is that of its mirror reflection in daylight. They and ε are means over polarisations. The film is free-standing and has that mean ε, and the sunlight is AM1.5G. The sphere is far smaller than the wavelength, and a value for a range is a mean over photon energy. The dip is the lowest clear local minimum from 390 to 750 nm, and its place is only rough.", "These are the figures of the magnetic order that is given, and can change much with that order. The plasma energy and colour can be far off if the moments are false.", "The lowest plasmon is taken as the first energy at which ε₁ rises through zero with an ε₂ under 2, or under 5 if that zero is sharp. The strongest peak of energy loss can lie far higher. Over 8 eV ε₁ often grazes zero, so the plasmon can be many eV wide, and another zero could have counted. Its energy hasn't been tested against measurement.", "The remaining notes are on the crystal's structure and ground state.", "r²SCAN puts the magnetic metals Cr, Fe and Co too low in energy beside many of their compounds, so one that has been made can seem unstable, most of all where that element is among its competing phases.", "r²SCAN can give a metal moments that are too large, or that the real one lacks, and can choose the wrong order."], "values": {"unscreened_plasma_energy_of_free_electrons_eV": 4.53, "least_unscreened_plasma_energy_over_polarisations_eV": 4.24, "polarisation_of_plasmon_and_onset": "none, as they are those of the mean ε", "lowest_plasmon_eV": 13.25, "interband_onset_eV": null, "reflectance_percent": {"450 nm": 49, "550 nm": 44, "633 nm": 45, "650 nm": 44}, "permittivity_at_633_nm": {"ε1": 5.5, "ε2": 16}, "dip_in_reflectance": {"wavelength_nm": 700, "reflectance_percent": 43}, "interband_ε2": {"0.5 eV": 23, "0.75 eV": 23, "1 eV": 23, "1.25 eV": 17, "1.5 eV": 14, "2 eV": 15, "3 eV": 16, "5 eV": 10}, "colour_CIELAB": {"L*": 73, "a*": 1, "b*": -5, "C*": 5}, "sunlight_absorbed_by_an_opaque_piece_percent": 48, "daylight_through_a_10_nm_film_percent": 28, "width_of_hyperbolic_range_eV": 0.0, "absorption_of_a_small_sphere_in_water_um2_per_um3": {"400 to 700 nm": 13, "700 to 1350 nm": 7.8}, "mean_interband_ε2_from_800_to_2500_nm": 20}, "structure": {"cell": {"a": 3.178, "c": 15.821}, "sites": [["Sc", "1a", 0, 0, 0], ["Sc", "2g", 0, 0, 0.1966], ["Sc", "2g", 0, 0, 0.3929], ["Co", "2h", 0.5, 0.5, 0.0993], ["Co", "2h", 0.5, 0.5, 0.2987], ["Pt", "1d", 0.5, 0.5, 0.5]], "relaxed_in": "r²SCAN", "starting_structure": "a calculated one from the Alexandria database"}, "ground_state": {"method": "r²SCAN", "program": "dft", "energy_above_hull_meV_per_atom": 19, "magnetic_order": "ferromagnetic"}, "notes_on_the_results": {"notes": ["The free electrons' plasma energy is 4.53 eV (4.7 across c and 4.2 along c). The mean ε₁ first rises through zero at 1.41 eV, but with an ε₂ of 15 that is too damped to count as a plasmon. The lowest zero that is sharp, or has little loss, is the plasmon at 13.25 eV.", "Up to 8 eV, the mean ε₂ of the transitions between bands has a local peak of 18 at 2.6 eV. It is already over 1 at 0.3 eV, the lowest energy that is looked at, so no onset is given. A clear window, in which it stays under 1 just above the plasmon, is looked for only where the plasmon lies under 5 eV.", "At 633 nm, depending on the polarisation, it reflects 41% across c and 51% along c, a contrast of 10 points.", "The absorption of a small sphere of it in water has no strong, clear peak between 0.5 and 5 eV, but rises to 52 μm² per μm³ by 5 eV. The sphere's plasmon needs ε₁ near −3.5 and a small ε₂.", "From 1.16 eV to 1.55 eV, ε₁ is negative for one polarisation and positive for another, and that is the widest of several such stretches. But to count as hyperbolic it has to be larger in size than ε₂ in both, and no such range is 0.05 eV wide. Within that stretch it comes nearest at 1.34 eV, where ε is −4.6 + 16i across c and 4.4 + 16i along c."]}, "run_times": {"this_property": ["r²SCAN single point with independent-particle optics (10 atoms, 576 k-points, 288-point k-mesh for the optics, 175 bands, k·p interpolation between the k-points, spin-polarised): 86 s on 16 vCPUs (AMD EPYC)."]}}